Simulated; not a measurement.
{"formula": "La3Y", "space_group": "C2/m", "property": "a calculation that gave no result", "of": {"calculation": "a calculation of field gradients", "settings": {"element": "La", "spin_orbit": false}}, "method": {"name": "a calculation of field gradients, for the crystal as relaxed in r²SCAN", "program": "dft"}, "caution": "The crystal's structure or ground state is in some doubt; see the notes after the results.", "structure": {"cell": {"a": 12.401, "b": 3.724, "c": 6.404, "beta": 99.93}, "sites": [["La", "2a", 0, 0, 0], ["La", "4i", 0.2494, 0, 0.7471], ["Y", "2d", 0, 0.5, 0.5]], "relaxed_in": "r²SCAN", "starting_structure": "a calculated one from the Alexandria database"}, "ground_state": {"method": "r²SCAN", "program": "dft", "energy_above_hull_meV_per_atom": 19, "magnetic_order": "antiferromagnetic"}, "notes_on_the_results": {"notes": ["The electrons settled in another state when they were calculated again.", "The remaining notes are on the crystal's structure and ground state.", "Another structure of this formula, one built by analogy with a form of Nd₃Y, in space group P-6m2, lies 13 meV per atom below the crystal.", "DFT often gives a metal weak moments that the real one lacks, so this one's may not be real."]}, "run_times": {"this_calculation": ["r²SCAN single point with electric field gradients, 2 runs (8 atoms, 1,500 k-points, spin-polarised): 4.0 to 5.0 min each on 16 vCPUs (Intel Xeon)."]}}